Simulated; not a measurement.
{"material": "amorphous SiO₂/largely crystalline HfO₂ with an oxide layer of Mg, at 10.9×10¹⁴ cations/cm²", "family": "thinner and thicker dipole layers between amorphous silica and largely crystalline hafnia", "design": {"dopant": "Mg", "codopant": null, "share": 50, "cations": 12}, "added_cations_1e14_per_cm2": {"Mg": 10.88}, "method": "Learned potentials made this structure. NEP89 quenched the two films, and PET-MAD relaxed them, and then, with every mass set to 25 u, melted the middle of the stack at 5000 K, held it at 3200 K for 4.5 ps, cooled it to 1400 K in 9 ps and then to 100 K, and relaxed it. r²SCAN at 500 eV (PAW, Γ point, dipole correction) then relaxed it for up to 12 steps, towards 0.12 eV/Å. Atoms tagged 0 stayed where the potentials put them, and those tagged 2 moved as one body. The undoped stacks' and crystalline oxides' values were calculated beforehand in the DFT code, with the same PAW files. A threshold shift is the vacuum step of a blank, which is the same stack with a layer of HfO₂, less this stack's. The blank's layer has as many cations as this one. What HSE06 adds to the blank is taken from a blank with eight. No cell was tested for whether bonds still join the silica to the hafnia.", "check_against_measurements": "At this dose the method failed its check. With La, Al and Y, mean shifts from the blank were 0.37 V off, where predicting no shift gives 0.29, though the three came out in the measured order. From the stack with no layer, which wasn't the check's zero, they were 0.20 V off. The measured values were interpolated or scaled from other doses, and the other elements and quantities are unchecked at this one. Measured with Mg alone, in other stacks: −0.2 V (Ritzenthaler et al., ICICDT 2015) and −0.5 V (Sato et al., VLSI Symposium 2008), both at unknown doses.", "limits": "There is no silicon channel, gate metal or fixed charge, and the layer was put at the interface by hand. The potentials have no explicit long-range electrostatics. PET-MAD's energies favour large dipoles more than r²SCAN's do, so it probably exaggerates differences between layers. The slab's free faces can set its gap. The melt's height is fixed by an assumed volume for each oxide, which the added thickness mostly repeats.", "note": "This is one small glass. Its step scatters from glass to glass by 0.6 to 1.2 V, depending on the layer, so only the mean of many is a prediction. A state's shares are as the DFT code divides it among the atoms, and another division would give other shares.", "zero_of_the_shifts": "The blank only adds HfO₂ to HfO₂, which should shift nothing, yet its vacuum step lies 0.41 ± 0.05 V from that of the stack with no layer, for an unknown cause. So the zero of these shifts is unsure by about that much, and those from the blank were mostly more negative than the measured ones.", "threshold_shift_of_all_cells_V": {"mean": -0.498, "standard_error": 0.091, "cells": 128, "mean_from_the_stack_with_no_layer": -0.088}, "r2SCAN": {"vacuum_step_hafnia_less_silica_eV": -1.69, "slab_gap_eV": 4.134, "highest_filled_state_shares": {"O": 0.94, "Si": 0.04, "Hf": 0.0, "Mg": 0.02}, "lowest_empty_state_shares": {"O": 0.39, "Si": 0.0, "Hf": 0.61, "Mg": 0.0}, "threshold_shift_V": -0.856, "largest_force_left_eV_per_angstrom": 0.047, "dopants": {"Mg": {"effective_coordination_number": 4.2, "oxygen_bond_angstrom": 2.016, "share_of_its_oxygens_on_Si": 0.47, "share_of_its_oxygens_on_Hf": 0.59}}, "Si_O_Si_bridges": 41, "oxygens_on_one_Si": 14, "O_O_bonds": 0}, "structure_from_the_learned_potentials": {"cell_angstrom": [10.5, 10.5, 29.0], "elements": "O O Si O O O O Si Si O O Si O O O Si O O Si Si Si O O Si O O O Si O O Si Si O O O O O Si Si O O O Si Si O O Si O O Si O O O O O O O O O Si O Si Si O O O O Si Si O O Si Hf O O O Hf Hf O O O Hf O Hf O Hf Hf O O Hf Hf O O O O Hf O O O O Hf Hf O Hf Hf O O O O O O O O O Hf Hf Hf Hf O O O O O Hf O O Hf O O O O Hf O O O Hf Hf O O O Hf O O O Mg Mg O Mg Mg O O O O O O Mg Mg Mg Mg O Mg Mg O Mg O O O Mg", "tags": "100010111010110001101101111100110011101101010001000101011110010100001000112212121111212222222122211212122112112211121222122111111112122211221221111111111111111111111111", "positions_angstrom": [[2.345, 3.523, 14.394], [0.514, 7.755, 8.096], [7.578, 5.099, 6.135], [5.448, 2.96, 7.489], [9.581, 0.241, 14.888], [6.96, 9.418, 5.918], [1.39, 1.77, 15.976], [0.925, 2.668, 14.726], [2.755, 0.483, 9.629], [1.35, 4.02, 5.55], [10.343, 5.974, 12.542], [0.034, 3.964, 6.535], [1.456, 1.146, 10.231], [6.969, 8.656, 12.946], [3.249, 5.728, 5.781], [6.077, 6.374, 8.389], [7.47, 6.648, 5.561], [0.56, 6.012, 15.069], [3.89, 2.752, 14.329], [3.808, 7.034, 6.545], [7.748, 3.242, 11.341], [7.716, 1.981, 10.306], [5.039, 7.69, 5.716], [9.944, 9.776, 13.646], [1.461, 4.475, 11.129], [0.968, 9.81, 13.105], [7.702, 3.011, 12.954], [5.605, 5.497, 11.269], [6.71, 7.757, 7.822], [0.316, 5.029, 7.726], [7.896, 0.636, 9.389], [4.471, 0.31, 12.394], [4.504, 6.445, 7.919], [2.979, 3.756, 7.622], [4.852, 4.037, 14.302], [3.622, 0.026, 11.02], [10.094, 6.107, 10.005], [4.164, 3.02, 8.446], [10.405, 5.057, 11.21], [9.221, 3.964, 11.118], [4.05, 3.232, 5.298], [2.124, 6.048, 9.288], [5.555, 2.891, 5.883], [9.983, 6.533, 14.002], [9.461, 0.794, 8.729], [3.743, 1.508, 8.854], [9.966, 0.881, 7.199], [7.679, 9.881, 10.427], [0.534, 10.145, 6.887], [2.902, 4.169, 6.031], [2.411, 9.718, 8.626], [6.096, 6.368, 9.983], [6.595, 4.036, 5.371], [6.389, 4.077, 11.012], [0.008, 2.388, 6.923], [8.828, 10.472, 12.604], [6.103, 6.047, 12.678], [3.935, 5.695, 11.36], [6.075, 0.481, 12.183], [0.559, 6.25, 8.737], [9.084, 4.483, 5.969], [7.345, 9.917, 12.035], [1.488, 8.949, 7.54], [3.918, 3.898, 9.804], [8.576, 0.774, 6.389], [6.12, 1.372, 5.708], [6.996, 5.216, 7.67], [7.029, 0.372, 6.644], [2.83, 5.019, 10.34], [2.605, 8.134, 6.655], [6.599, 0.377, 8.268], [6.583, 7.89, 6.197], [1.509, 2.007, 17.957], [2.964, 9.051, 20.02], [6.558, 5.508, 23.694], [1.639, 0.26, 21.888], [4.21, 3.56, 19.579], [2.75, 9.007, 22.17], [0.256, 2.137, 19.5], [9.416, 3.758, 21.689], [0.534, 5.514, 19.792], [4.125, 7.602, 16.191], [3.431, 5.593, 16.493], [1.952, 5.562, 18.155], [4.116, 2.01, 23.658], [1.633, 9.024, 18.23], [0.163, 0.256, 23.275], [4.169, 0.26, 21.694], [9.364, 2.009, 23.649], [2.753, 2.01, 22.179], [8.0, 5.507, 22.166], [9.363, 5.512, 23.645], [6.559, 9.003, 23.694], [0.282, 0.091, 17.843], [1.307, 2.008, 23.702], [5.414, 0.254, 23.279], [4.166, 3.757, 21.695], [8.199, 2.134, 20.078], [8.109, 8.724, 16.482], [6.885, 3.755, 21.887], [4.473, 7.502, 19.637], [5.413, 7.255, 23.272], [2.585, 9.097, 16.048], [5.414, 3.756, 23.28], [8.002, 2.007, 22.172], [8.296, 5.476, 20.074], [3.195, 7.487, 18.122], [1.636, 3.758, 21.889], [8.507, 3.656, 17.99], [5.53, 9.254, 19.722], [9.413, 7.256, 21.683], [6.886, 0.256, 21.885], [4.151, 9.6, 13.412], [5.952, 7.03, 18.366], [9.785, 3.909, 19.58], [0.161, 3.758, 23.278], [6.889, 8.948, 17.989], [2.75, 5.509, 22.172], [1.305, 5.51, 23.696], [9.417, 0.261, 21.687], [0.344, 8.878, 19.76], [4.164, 7.255, 21.688], [6.558, 2.004, 23.698], [4.174, 0.245, 19.641], [2.978, 1.97, 20.118], [7.646, 0.502, 17.748], [7.146, 2.248, 18.475], [2.894, 0.425, 18.055], [3.394, 5.514, 19.845], [3.332, 7.203, 14.268], [2.891, 3.555, 18.108], [0.161, 7.257, 23.27], [8.229, 8.691, 19.599], [1.632, 7.258, 21.878], [4.116, 9.005, 23.644], [8.0, 9.006, 22.164], [9.132, 4.823, 16.313], [5.426, 1.792, 19.418], [6.884, 7.257, 21.877], [1.308, 9.004, 23.694], [9.696, 7.194, 19.417], [9.365, 9.008, 23.64], [4.114, 5.51, 23.65], [0.519, 2.02, 13.307], [7.614, 7.868, 14.796], [2.413, 8.902, 14.077], [8.842, 6.273, 17.688], [6.798, 4.67, 13.982], [5.172, 7.68, 13.388], [5.813, 7.294, 15.248], [0.738, 7.236, 17.859], [0.481, 4.159, 17.593], [8.541, 6.001, 14.548], [9.663, 8.176, 13.966], [5.757, 4.033, 18.322], [9.072, 1.92, 13.789], [9.219, 10.306, 16.687], [5.131, 4.271, 16.342], [9.923, 0.201, 19.752], [7.156, 4.378, 15.962], [2.49, 5.513, 14.705], [3.804, 0.178, 16.285], [9.975, 3.34, 15.092], [1.513, 0.967, 12.086], [4.262, 1.963, 15.678], [3.766, 1.707, 13.025], [5.11, 9.388, 17.023], [7.166, 5.474, 18.408]]}, "structure_after_r2SCAN": {"cell_angstrom": [10.5, 10.5, 29.0], "elements": "O O Si O O O O Si Si O O Si O O O Si O O Si Si Si O O Si O O O Si O O Si Si O O O O O Si Si O O O Si Si O O Si O O Si O O O O O O O O O Si O Si Si O O O O Si Si O O Si Hf O O O Hf Hf O O O Hf O Hf O Hf Hf O O Hf Hf O O O O Hf O O O O Hf Hf O Hf Hf O O O O O O O O O Hf Hf Hf Hf O O O O O Hf O O Hf O O O O Hf O O O Hf Hf O O O Hf O O O Mg Mg O Mg Mg O O O O O O Mg Mg Mg Mg O Mg Mg O Mg O O O Mg", "tags": "100010111010110001101101111100110011101101010001000101011110010100001000112212121111212222222122211212122112112211121222122111111112122211221221111111111111111111111111", "positions_angstrom": [[2.324, 3.359, 14.365], [0.514, 7.755, 8.096], [7.578, 5.099, 6.135], [5.448, 2.96, 7.489], [9.558, 0.112, 14.838], [6.96, 9.418, 5.918], [1.354, 1.591, 15.918], [0.897, 2.509, 14.684], [2.776, 0.465, 9.624], [1.35, 4.02, 5.55], [10.371, 5.877, 12.527], [0.034, 3.964, 6.535], [1.49, 1.13, 10.242], [6.961, 8.523, 12.86], [3.249, 5.728, 5.781], [6.077, 6.374, 8.389], [7.47, 6.648, 5.561], [0.531, 5.866, 15.056], [3.863, 2.586, 14.293], [3.808, 7.034, 6.545], [7.745, 3.191, 11.309], [7.713, 1.91, 10.312], [5.039, 7.69, 5.716], [9.934, 9.654, 13.599], [1.461, 4.427, 11.076], [0.958, 9.685, 13.058], [7.698, 2.938, 12.915], [5.601, 5.426, 11.236], [6.71, 7.757, 7.822], [0.316, 5.029, 7.726], [7.901, 0.592, 9.377], [4.474, 0.177, 12.348], [4.504, 6.445, 7.919], [2.979, 3.756, 7.622], [4.845, 3.852, 14.246], [3.662, -0.074, 10.957], [10.092, 6.084, 10.0], [4.164, 3.02, 8.446], [10.405, 4.999, 11.173], [9.214, 3.916, 11.078], [4.05, 3.232, 5.298], [2.124, 6.057, 9.286], [5.555, 2.891, 5.883], [9.972, 6.413, 13.982], [9.461, 0.794, 8.729], [3.743, 1.508, 8.854], [9.966, 0.881, 7.199], [7.686, 9.805, 10.373], [0.534, 10.145, 6.887], [2.902, 4.169, 6.031], [2.411, 9.718, 8.626], [6.098, 6.338, 9.983], [6.595, 4.036, 5.371], [6.386, 4.013, 10.95], [0.008, 2.388, 6.923], [8.823, 10.345, 12.554], [6.1, 5.925, 12.662], [3.934, 5.684, 11.344], [6.08, 0.366, 12.165], [0.559, 6.25, 8.737], [9.084, 4.483, 5.969], [7.344, 9.799, 11.977], [1.488, 8.949, 7.54], [3.935, 3.906, 9.793], [8.576, 0.774, 6.389], [6.12, 1.372, 5.708], [6.996, 5.216, 7.67], [7.029, 0.372, 6.644], [2.827, 5.013, 10.322], [2.605, 8.134, 6.655], [6.599, 0.377, 8.268], [6.583, 7.89, 6.197], [1.492, 1.781, 17.904], [2.951, 8.831, 19.942], [6.547, 5.276, 23.611], [1.628, 0.028, 21.805], [4.18, 3.324, 19.496], [2.739, 8.774, 22.087], [0.227, 1.928, 19.426], [9.405, 3.526, 21.607], [0.521, 5.3, 19.737], [4.086, 7.418, 16.121], [3.409, 5.403, 16.412], [1.926, 5.349, 18.102], [4.105, 1.778, 23.575], [1.612, 8.809, 18.172], [0.153, 0.024, 23.192], [4.158, 0.028, 21.611], [9.354, 1.777, 23.566], [2.742, 1.777, 22.096], [7.989, 5.275, 22.083], [9.352, 5.28, 23.562], [6.549, 8.77, 23.612], [0.256, -0.125, 17.776], [1.296, 1.776, 23.619], [5.404, 0.022, 23.196], [4.156, 3.524, 21.612], [8.177, 1.924, 19.997], [8.097, 8.523, 16.415], [6.875, 3.523, 21.804], [4.454, 7.276, 19.557], [5.402, 7.022, 23.19], [2.57, 8.91, 15.969], [5.403, 3.523, 23.197], [7.991, 1.774, 22.089], [8.266, 5.237, 19.987], [3.175, 7.28, 18.049], [1.626, 3.525, 21.806], [8.479, 3.434, 17.884], [5.522, 9.014, 19.669], [9.403, 7.024, 21.6], [6.875, 0.024, 21.802], [4.134, 9.453, 13.342], [5.926, 6.801, 18.282], [9.756, 3.7, 19.487], [0.15, 3.525, 23.195], [6.872, 8.721, 17.923], [2.739, 5.277, 22.089], [1.295, 5.278, 23.613], [9.407, 0.029, 21.604], [0.334, 8.664, 19.702], [4.153, 7.023, 21.605], [6.548, 1.772, 23.616], [4.177, 0.007, 19.552], [2.956, 1.733, 20.03], [7.596, 0.285, 17.683], [7.123, 2.032, 18.409], [2.87, 0.208, 17.981], [3.377, 5.291, 19.769], [3.3, 7.033, 14.193], [2.861, 3.346, 18.033], [0.15, 7.025, 23.187], [8.213, 8.478, 19.536], [1.622, 7.026, 21.795], [4.106, 8.773, 23.562], [7.989, 8.774, 22.081], [9.109, 4.667, 16.25], [5.406, 1.569, 19.347], [6.873, 7.024, 21.794], [1.297, 8.772, 23.612], [9.685, 6.979, 19.352], [9.354, 8.776, 23.557], [4.104, 5.278, 23.567], [0.496, 1.886, 13.258], [7.585, 7.721, 14.711], [2.394, 8.738, 14.002], [8.827, 6.087, 17.64], [6.767, 4.546, 13.948], [5.136, 7.554, 13.316], [5.78, 7.196, 15.178], [0.724, 7.025, 17.798], [0.444, 3.977, 17.537], [8.526, 5.873, 14.493], [9.663, 8.054, 13.933], [5.725, 3.802, 18.248], [9.047, 1.795, 13.721], [9.186, 10.12, 16.622], [5.096, 4.096, 16.288], [9.905, -0.02, 19.678], [7.111, 4.295, 15.924], [2.446, 5.355, 14.64], [3.789, -0.015, 16.223], [9.953, 3.194, 15.038], [1.527, 0.848, 12.074], [4.237, 1.782, 15.632], [3.734, 1.553, 12.986], [5.072, 9.207, 17.015], [7.136, 5.246, 18.297]]}, "run_times": ["melt and quench of 2 cells with the learned potential PET-MAD, 64 runs (168 atoms): 2,048 to 5,435 s each on 4 vCPUs (AMD EPYC, Intel Xeon).", "r²SCAN relaxation, 128 runs (168 atoms): 111 to 1,016 s each on 16 vCPUs (AMD EPYC, Intel Xeon).", "HSE06 single point, 4 runs (168 atoms): 385 to 671 s each on 16 vCPUs (AMD EPYC, Intel Xeon)."]}